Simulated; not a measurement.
{"formula": "BaCl2F8", "space_group": "I-4", "property": "refractive index and optical absorption", "method": {"name": "r²SCAN by independent particles, moved to HSE06's gap, without excitons, local fields, phonons or spin–orbit coupling", "program": "dft", "known_error": "In our tests on 54 crystals with direct gaps over 1.2 eV, it missed the refractive index measured below the gap by 3% on average, while Abbe numbers were about a quarter too high, and absorption near the edge was often only half the measured."}, "notes": ["Local fields, which are strong in a molecule or a molecular ion, would lower the index most along its bonds, and can halve the birefringence.", "The onsets rest on HSE06's gap, which is too narrow in such halides, and leave out excitons, which lower a real edge and so take back part of that error. In our tests on five, that gap lay from 1.5 eV under the measured edge of absorption to 0.3 above it.", "Coordinates of k are in the reciprocal axes of the conventional cell.", "The remaining notes are on the crystal's structure and ground state.", "The gap of a halide in r²SCAN is typically 25 to 35% too narrow, by our tests."], "values": {"refractive_index_at_long_wavelengths": 1.7, "electronic_permittivity": 2.88, "refractive_index_at_589_nm": 1.73, "refractive_index_at_589_nm_by_polarisation": {"across c": 1.8, "along c": 1.57}, "birefringence_at_long_wavelengths": 0.212, "birefringence_at_589_nm": 0.228, "abbe_number": 33, "onset_of_direct_absorption_at_1_per_μm_eV": 5.55, "onset_above_band_gap_eV": 0.07, "onset_of_direct_absorption_at_10_per_μm_eV": 6.41, "direct_absorption_at_589_nm_per_μm": 0, "efficiency_of_an_ideal_solar_cell_0.5_μm_thick_by_direct_absorption_percent": 0.0}, "structure": {"cell": {"a": 9.378, "c": 7.88}, "sites": [["Ba", "2a", 0, 0, 0], ["Ba", "2c", 0, 0.5, 0.25], ["Cl", "8g", 0.1569, 0.2222, 0.6329], ["F", "8g", 0.0152, 0.8094, 0.7171], ["F", "8g", 0.0543, 0.7862, 0.26], ["F", "8g", 0.0985, 0.3824, 0.5381], ["F", "8g", 0.1593, 0.2538, 0.0473]], "relaxed_in": "r²SCAN", "starting_structure": "a guess, made by putting other elements into another crystal's structure, and relaxing or resizing it with learned potentials"}, "ground_state": {"method": "r²SCAN", "program": "dft", "energy_above_hull_meV_per_atom": 0, "magnetic_order": "none"}, "notes_on_the_results": {"notes": ["Every transition is moved up by 1.51 eV, which makes the least direct gap 5.52 eV, as in HSE06. The band gap in HSE06 is 5.49 eV, and without phonons nothing is absorbed between the two.", "The transition across r²SCAN's least direct gap, at a point near k = (0, 0, 0.76), is forbidden or nearly so: its Kane energy 2|p|²/m is under 0.01 eV. The first transition at that point whose mean Kane energy is 1 eV or more lies 0.95 eV higher.", "The polarisations' onsets lie close together: their spread, from where one reaches 1 per μm to where all do, is 0.03 eV.", "Up to 13 eV, the mean ε₂, smoothed by 0.1 eV, has peaks of 0.40 at 6.0 eV, 9.2 at 6.9 eV and 5.8 at 9.3 eV."]}, "run_times": {"this_property": ["HSE06 single point with band energies (22 atoms, 3×3×3 k-mesh, bands at 9 k-points): 35 s on 16 vCPUs (AMD EPYC).", "r²SCAN single point with independent-particle optics (22 atoms, 45 k-points, 162 bands, k·p interpolation between the k-points): 77 s on 4 vCPUs (Intel Xeon).", "r²SCAN single point with independent-particle optics (22 atoms, 45 k-points, 1 k-point for the optics, 51 empty bands): 22 s on 4 vCPUs (AMD EPYC).", "Together these used 16 vCPU-minutes."]}}